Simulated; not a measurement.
{"formula": "Zr4C2BiS", "space_group": "P-6m2", "property": "electric field gradients and quadrupole couplings", "method": {"name": "r²SCAN", "program": "dft", "known_error": "In our tests on 74 crystals, 83 quadrupole couplings of various elements lay typically 10% from the measured ones, and within 25% four times in five, though small ones can be far off."}, "notes": ["The gradients are for atoms at rest. Vzz is the tensor's principal value of largest size. A coupling is the size of eQVzz/h, for the isotope's tabulated quadrupole moment Q (Stone, IAEA, INDC(NDS)-0833, 2021, and for Bi arXiv:2503.19488). A site's number counts its element's sites in the structure's order. The gradients are calculated with harder PAW data than usual, which can change the gradients at elements other than Bi by about a tenth.", "Spin–orbit coupling is left out, which can move the gradients at and beside Bi. In our tests it moved some heavy elements' by next to nothing, and Bi's in Bi₂Se₃ by over half.", "At Zr1, Zr2, C and S, a coarser mesh of k-points may change the gradient by up to a quarter, or by 0.04 × 10²¹ V/m² where it is small."], "caution": "Some of these results are doubtful; see the notes after them.", "values": {"sites": {"Zr1": {"Vzz_1e21_V_per_m2": 0.64, "asymmetry": 0.0, "isotope": "91Zr", "quadrupole_coupling_size_MHz": 2.71, "highest_NQR_line_MHz": 0.814}, "Zr2": {"Vzz_1e21_V_per_m2": 3.61, "asymmetry": 0.0, "isotope": "91Zr", "quadrupole_coupling_size_MHz": 15.4, "highest_NQR_line_MHz": 4.61}, "C": {"Vzz_1e21_V_per_m2": 0.34, "asymmetry": 0.0}, "Bi": {"Vzz_1e21_V_per_m2": -52.5, "asymmetry": 0.0, "Vzz_axis": "along c", "isotope": "209Bi", "quadrupole_coupling_size_MHz": 536, "highest_NQR_line_MHz": 89.4}, "S": {"Vzz_1e21_V_per_m2": 2.06, "asymmetry": 0.0, "isotope": "33S", "quadrupole_coupling_size_MHz": 3.46, "highest_NQR_line_MHz": 1.73}}}, "structure": {"cell": {"a": 3.442, "c": 13.352}, "sites": [["Zr", "2g", 0, 0, 0.364], ["Zr", "2h", "1/3", "2/3", 0.1815], ["C", "2i", "2/3", "1/3", 0.272], ["Bi", "1a", 0, 0, 0], ["S", "1d", "1/3", "2/3", 0.5]], "relaxed_in": "r²SCAN", "starting_structure": "a calculated one from the Open Quantum Materials Database"}, "ground_state": {"method": "r²SCAN", "program": "dft", "energy_above_hull_meV_per_atom": 3, "magnetic_order": "none"}, "notes_on_the_results": {"notes": ["At Bi, a coarser mesh of k-points changes the gradient by 6%.", "By Löwdin's projections, Bi's p orbital along the axis of Vzz holds 1.34 electrons, and the two across it 1.10 each on average. These counts move charge from anions to cations, so they compare only between sites with like neighbours, and to about 0.03 electron. In our tests such counts followed large changes of a gradient, but not always those of about 10%."]}, "run_times": {"this_property": ["r²SCAN single point with electric field gradients (8 atoms, 3,456 k-points, 800 eV cutoff): 24 s on 16 vCPUs (AMD EPYC).", "r²SCAN single point with electric field gradients (8 atoms, 1,805 k-points, 800 eV cutoff): 63 s on 4 vCPUs (AMD EPYC).", "r²SCAN single point (8 atoms, 784 k-points): 22 s on 4 vCPUs (AMD EPYC).", "Together these used 12 vCPU-minutes."]}}